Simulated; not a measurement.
{"formula": "Ti2N", "space_group": "I4_1/amd", "property": "optical response and colour of a metal", "method": {"name": "r²SCAN", "program": "dft", "known_error": "In our tests on 21 metals, its reflectance near 633 nm missed the measured one by 4 percentage points in the median, but by 19 to 28 in copper, TiN and AuAl₂, and in an earlier test by 38 in VN."}, "notes": ["The spectrum is that of independent particles, without local fields or spin–orbit coupling. The free electrons' damping isn't calculated, but taken as 0.1 eV. The transitions between bands are smeared by 0.1 eV, and their lifetimes, which would smooth peaks and dips, are left out.", "A reflectance is a flat surface's at normal incidence, and the colour is that of its mirror reflection in daylight. They and ε are means over polarisations. The film is free-standing and has that mean ε, and the sunlight is AM1.5G. The sphere is far smaller than the wavelength, and a value for a range is a mean over photon energy.", "The lowest plasmon is taken as the first energy at which ε₁ rises through zero with an ε₂ under 2, or under 5 if that zero is sharp. The strongest peak of energy loss can lie far higher. Over 8 eV ε₁ often grazes zero, so the plasmon can be many eV wide, and another zero could have counted. Its energy hasn't been tested against measurement.", "The remaining notes are on the crystal's structure and ground state.", "A real form can lie above another if it is made at high pressure or temperature. DFT can also misrank two forms, as r²SCAN puts rutile above anatase, and hcp Co above bcc."], "caution": "The crystal's structure or ground state is in some doubt; see the notes after the results.", "values": {"unscreened_plasma_energy_of_free_electrons_eV": 3.09, "least_unscreened_plasma_energy_over_polarisations_eV": 2.72, "polarisation_of_plasmon_and_onset": "across c", "lowest_plasmon_eV": 14.98, "interband_onset_eV": null, "reflectance_percent": {"450 nm": 53, "550 nm": 54, "633 nm": 54, "650 nm": 55}, "permittivity_at_633_nm": {"ε1": -0.18, "ε2": 21}, "interband_ε2": {"0.5 eV": 38, "0.75 eV": 41, "1 eV": 38, "1.25 eV": 31, "1.5 eV": 28, "2 eV": 20, "3 eV": 12, "5 eV": 9.2}, "plasmonic_quality_−ε1/ε2_at_633_nm": 0.01, "colour_CIELAB": {"L*": 78, "a*": 0, "b*": 1, "C*": 1}, "sunlight_absorbed_by_an_opaque_piece_percent": 43, "daylight_through_a_10_nm_film_percent": 23, "width_of_hyperbolic_range_eV": 0.0, "absorption_of_a_small_sphere_in_water_um2_per_um3": {"400 to 700 nm": 16, "700 to 1350 nm": 4.7}, "mean_interband_ε2_from_800_to_2500_nm": 35}, "structure": {"origin_choice": 2, "cell": {"a": 4.128, "c": 8.857}, "sites": [["Ti", "8e", 0, 0.25, 0.1061], ["N", "4a", 0, 0.75, 0.125]], "relaxed_in": "r²SCAN", "starting_structure": "a measured one from the Crystallography Open Database"}, "ground_state": {"method": "r²SCAN", "program": "dft", "energy_above_hull_meV_per_atom": 16, "magnetic_order": "none"}, "notes_on_the_results": {"notes": ["The free electrons' plasma energy is 3.09 eV (3.3 across c and 2.7 along c). The plasmon is given for light polarised across c, where the crystal conducts best. That polarisation's ε₁ first rises through zero at 0.51 eV, but with an ε₂ of 44 that is too damped to count as a plasmon. The lowest zero that is sharp, or has little loss, is the plasmon at 14.98 eV. By axis, the lowest plasmons are: none under 8 eV (a zero at 0.51 eV is too damped) across c and 6.45 eV (a zero at 0.42 eV is too damped) along c.", "Up to 8 eV, the mean ε₂ of the transitions between bands has a local peak of 10 at 5.1 eV. For light polarised across c, the ε₂ of the transitions between bands is already over 1 at 0.3 eV, the lowest energy that is looked at, so no onset is given. A clear window, in which it stays under 1 just above the plasmon, is looked for only where the plasmon lies under 5 eV.", "At 633 nm, by axis, ε is 0.49 + 19i across c and −1.5 + 24i along c. Depending on the polarisation, it reflects 52% across c and 57% along c, a contrast of 5 points.", "The absorption of a small sphere of it in water has no strong, clear peak between 0.5 and 5 eV, but rises to 45 μm² per μm³ by 5 eV. The sphere's plasmon needs ε₁ near −3.5 and a small ε₂.", "From 6.45 eV to 7.20 eV, ε₁ is negative for one polarisation and positive for another, and that is the widest of several such stretches. But to count as hyperbolic it has to be larger in size than ε₂ in both, and no such range is 0.05 eV wide. Within that stretch it comes nearest at 6.79 eV, where ε is −1.6 + 5.9i across c and 1.6 + 6.1i along c.", "The remaining notes are on the crystal's structure and ground state.", "The crystal lies 16 meV per atom above another structure of this formula, a measured one (COD 1100031) in space group P4_2/mnm."]}, "run_times": {"this_property": ["r²SCAN single point with independent-particle optics (6 atoms, 864 k-points, 45 empty bands): 3.6 min on 4 vCPUs (AMD EPYC)."]}}